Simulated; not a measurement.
{"formula": "AgPuF6", "space_group": "P-31c", "property": "relaxed structure and formation energy", "method": {"name": "r²SCAN+U (U = 1 eV on Pu)", "program": "dft", "known_error": "On 18 oxides and halides of Np and Pu in our tests, each left out of the fit of its elements' energies, it missed measured formation enthalpies by 0.04 eV per atom on average, but, partly against estimated enthalpies, it put some halides 0.05 to 0.27 too low."}, "notes": ["The values with spin–orbit coupling rest on a further run, with no atom moved and the spins started along c. All the others leave it out.", "The hull is built from a list of measured and predicted phases of these elements, in the same method. Most of those were relaxed by a learned potential and then loosely by DFT, which in a few left the potential's cell as it was.", "The energies of the metals with a U, and of O₂, F₂ and Cl₂, each have a shift that is fitted to measured formation enthalpies.", "The density takes Pu's mass number as 244.", "The formation energy is relative to fcc Ag, Pu's fitted energy and F₂'s fitted energy.", "The moments on plutonium are the spins alone, without the orbital moment, which opposes the spin and is usually as large or larger. The real moments on plutonium, and their order, may be quite different, or they may vanish.", "Plutonium has no stable isotope, so this crystal is radioactive.", "The formation energy isn't corrected for spin–orbit coupling.", "In our tests on NpO₂ and PuO₂, the gap in r²SCAN+U was 0.9 to 1.4 eV too narrow (against the measured gaps in McCleskey et al., J. Appl. Phys. 113, 013515, 2013).", "r²SCAN+U can choose the wrong magnetic order, or give one to a crystal that really has none."], "caution": "Some of these results are doubtful; see the notes after them.", "structure": {"cell": {"a": 5.544, "c": 10.979}, "sites": [["Ag", "2c", "1/3", "2/3", 0.25], ["Pu", "2b", 0, 0, 0], ["F", "12i", 0.0371, 0.3202, 0.1119]], "relaxed_in": "r²SCAN+U (U = 1 eV on Pu)", "before_relaxation": {"source": "a calculated one from the Alexandria database", "space_group": "P-31c", "cell": {"a": 5.738, "c": 10.903}, "sites": [["Ag", "2c", "1/3", "2/3", 0.25], ["Pu", "2b", 0, 0, 0], ["F", "12i", 0.0438, 0.3148, 0.1122]]}}, "values": {"formation_energy_eV_per_atom": -2.838, "energy_above_hull_meV_per_atom": 96, "band_gap_eV": 0.85, "gap_is_direct": false, "least_direct_gap_eV": 0.86, "density_g_per_cm3": 5.3, "volume_Å3_per_atom": 18.26, "magnetic_order": "ferromagnetic", "kind_of_order_is_decided_in_this_method": false, "net_moment_μB_per_formula_unit": 3.0, "band_gap_with_spin_orbit_eV": 0.81, "dimensions_of_bonding": 3, "is_polar": false, "nearest_neighbours_Å": {"Pu–F": 2.08, "Ag–F": 2.35}, "neighbours": {"Ag": "6 F at 2.35 Å [AgF₆ octahedron, angles 83 to 106°]", "Pu": "6 F at 2.08 Å [PuF₆ octahedron]", "F": "1 Pu at 2.08 Å and 1 Ag at 2.35 Å"}, "lowest_mixture_of_other_formulas": [{"formula": "PuF4", "space_group": "C2/c", "share_of_atoms": 0.625, "formation_energy_eV_per_atom": -3.89, "structure_is_from": "the Materials Project"}, {"formula": "AgF2", "space_group": "Pbca", "share_of_atoms": 0.375, "formation_energy_eV_per_atom": -1.342, "structure_is_from": "the Materials Project"}], "energy_above_that_mixture_meV_per_atom": 96}, "notes_on_the_results": {"notes": ["DFT reaches this structure both by itself and after a learned potential has taken the relaxation's first steps. No distortion of lower symmetry was looked for, except any that an order of spins or orbitals brings, so the crystal may be unstable against one.", "The lowest orders that were compared lie within 1 meV per magnetic atom of each other, so in this method the crystal would order only below about 10 K, if at all, unless other pairs of spins couple more strongly.", "Through its 6 F, Ag shares corners with 6 Pu. Through its 6 F, Pu shares corners with 6 Ag.", "Another structure of this formula, one built by analogy with a form of AgUF₆, in space group P4_2/mcm, lies 9 meV per atom below the crystal. That structure has a formation energy of −2.847 eV per atom and 15.3 Å³ per atom, and is listed with 16 atoms in its primitive cell. On its own mesh of k-points, that structure's gap is 0.9 eV in r²SCAN+U (a full calculation may find another magnetic order, and a gap that differs by about 1 eV).", "The magnetic order is undecided, since the lowest states are too close to rank with confidence.", "The gap depends on the order: in r²SCAN+U and on the same k-points, another state, with opposed spins and no net moment, has a gap that is 0.09 eV wider.", "Occupations of the f shells' natural orbitals, out of 1 for each spin, with U = 1 eV on Pu: Pu, majority 0.98 × 3, 0.31, 0.29 × 2, 0.00 and minority 0.17 × 3, 0.06 × 3, 0.00. These 5f orbitals are found without spin–orbit coupling, which would mix them, so the real states are combinations of them.", "The electrons with a U may settle in several states, and this is the lowest that a search found in this cell.", "The band gap is indirect, from a point near k = (0.65, −0.33, 0.33) to Γ. Both edges of the gap belong to the majority spin. The least direct gap within one spin lies at a point near k = (0.65, −0.33, 0.33). Here k is in the reciprocal axes of the conventional cell."]}, "run_times": {"relaxation_and_ground_state": ["The learned potential PET-OMat, first guess at the structure, which DFT may not use (16 atoms): 9 s on 4 vCPUs (AMD EPYC).", "r²SCAN+U single point, 11 runs (16 atoms): from 29 s (75 k-points, light settings) to 2.3 min (96 k-points, spin-polarised, light settings) on 4 vCPUs, summing to 14 min.", "r²SCAN+U single point, 10 runs (spin-polarised): from 54 s (16 atoms, 48 k-points) to 2.0 min (32 atoms, 48 k-points, light settings) on 16 vCPUs, summing to 12 min.", "r²SCAN+U search for the lowest filling of the orbitals, 3 runs (16 atoms, 12 k-points, spin-polarised, light settings): 33 s to 6.5 min each on 4 vCPUs (Intel Xeon), summing to 13 min.", "r²SCAN+U relaxation, 3 runs (16 atoms, spin-polarised): from 39 s (48 k-points, 4 steps) to 3.5 min (48 k-points, 16 steps) on 16 vCPUs (Intel Xeon), summing to 4.8 min.", "r²SCAN+U single point with band energies, 4 runs (16 atoms, spin-polarised): from 35 s (48 k-points, bands at 16 k-points) to 75 s (196 k-points, bands at 71 k-points) on 16 vCPUs (Intel Xeon), summing to 3.2 min.", "r²SCAN+U+SOC single point with band energies (16 atoms, 48 k-points, bands at 16 k-points): 98 s on 16 vCPUs (Intel Xeon).", "Together these used 7.6 vCPU-hours."]}}